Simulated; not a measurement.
{"formula": "SrCuAu4Sn2", "space_group": "R-3m", "property": "optical response and colour of a metal", "method": {"name": "r²SCAN", "program": "dft", "known_error": "In our tests on 21 metals, its reflectance near 633 nm missed the measured one by 4 percentage points in the median, but by 19 to 28 in copper, TiN and AuAl₂, and in an earlier test by 38 in VN."}, "notes": ["The spectrum is that of independent particles, without local fields or spin–orbit coupling. The free electrons' damping isn't calculated, but taken as 0.1 eV. The transitions between bands are smeared by 0.1 eV, and their lifetimes, which would smooth peaks and dips, are left out.", "A reflectance is a flat surface's at normal incidence, and the colour is that of its mirror reflection in daylight. They and ε are means over polarisations. The film is free-standing and has that mean ε, and the sunlight is AM1.5G. The sphere is far smaller than the wavelength, and a value for a range is a mean over photon energy.", "r²SCAN puts the filled d bands of Au too high, so any transitions from them begin too low, in a true metal by some tenths of an eV.", "The lowest plasmon is taken as the first energy at which ε₁ rises through zero with an ε₂ under 2, or under 5 if that zero is sharp. The strongest peak of energy loss can lie far higher. Over 8 eV ε₁ often grazes zero, so the plasmon can be many eV wide, and another zero could have counted. Its energy hasn't been tested against measurement."], "structure": {"cell": {"a": 4.619, "c": 28.272}, "sites": [["Sr", "3a", 0, 0, 0], ["Cu", "3b", 0, 0, 0.5], ["Au", "6c", 0, 0, 0.1454], ["Au", "6c", 0, 0, 0.4044], ["Sn", "6c", 0, 0, 0.2448]], "relaxed_in": "r²SCAN", "starting_structure": "a calculated one from the Alexandria database"}, "values": {"unscreened_plasma_energy_of_free_electrons_eV": 4.91, "least_unscreened_plasma_energy_over_polarisations_eV": 1.76, "polarisation_of_plasmon_and_onset": "across c", "lowest_plasmon_eV": 11.61, "interband_onset_eV": null, "reflectance_percent": {"450 nm": 54, "550 nm": 60, "633 nm": 70, "650 nm": 71}, "permittivity_at_633_nm": {"ε1": -6.4, "ε2": 18}, "interband_ε2": {"0.5 eV": 54, "0.75 eV": 50, "1 eV": 41, "1.25 eV": 33, "1.5 eV": 20, "2 eV": 17, "3 eV": 12, "5 eV": 4.5}, "plasmonic_quality_−ε1/ε2_at_633_nm": 0.35, "colour_CIELAB": {"L*": 83, "a*": 4, "b*": 7, "C*": 8}, "sunlight_absorbed_by_an_opaque_piece_percent": 34, "daylight_through_a_10_nm_film_percent": 26, "width_of_hyperbolic_range_eV": 0.3, "absorption_of_a_small_sphere_in_water_um2_per_um3": {"400 to 700 nm": 18, "700 to 1350 nm": 2.8}, "mean_interband_ε2_from_800_to_2500_nm": 39}, "ground_state": {"method": "r²SCAN", "program": "dft", "energy_above_hull_meV_per_atom": 77, "magnetic_order": "none"}, "notes_on_the_results": {"notes": ["The free electrons' plasma energy is 4.91 eV (5.9 across c and 1.8 along c). The plasmon is given for light polarised across c, where the crystal conducts best. With the transitions between bands, the lowest plasmon lies at 11.61 eV, where that polarisation's ε₁ rises through zero and ε₂, with the free electrons' part, is 1.2.", "Up to 8 eV, the mean ε₂ of the transitions between bands has a local peak of 54 at 0.6 eV. For light polarised across c, the ε₂ of the transitions between bands is already over 1 at 0.3 eV, the lowest energy that is looked at, so no onset is given. A clear window, in which it stays under 1 just above the plasmon, is looked for only where the plasmon lies under 5 eV.", "At 633 nm, by axis, ε is −14 + 11i across c and 9.2 + 34i along c. Depending on the polarisation, it reflects 75% across c and 59% along c, a contrast of 17 points by the unrounded values.", "The absorption of a small sphere of it in water has no strong, clear peak between 0.5 and 5 eV, but rises to 104 μm² per μm³ by 5 eV. The sphere's plasmon needs ε₁ near −3.5 and a small ε₂.", "From 1.31 eV to 1.61 eV the crystal is hyperbolic: ε₁ is negative for one polarisation and positive for another, and in both larger in size than ε₂. The loss matters least at 1.48 eV, where ε is −28 + 22i across c and 23 + 18i along c. Its lower end is set by the negative ε₁, and just beyond it ε is −36 + 37i across c. Its upper end is set by the positive ε₁, and just beyond it ε is 24 + 24i along c."]}, "run_times": {"this_property": ["r²SCAN single point with independent-particle optics (8 atoms, 432 k-points, 123 bands, k·p interpolation between the k-points): 85 s on 4 vCPUs (AMD EPYC)."]}}